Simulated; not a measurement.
{"formula": "CsPr(CO3)2", "space_group": "P-1", "property": "lattice thermal conductivity", "of": {"temperature_K": 600}, "method": {"name": "the phonons' Boltzmann equation with three-phonon, four-phonon and isotope scattering, and wave-like tunnelling between branches, on forces from r²SCAN", "program": "Our DFT code, phono3py 4.13 and FourPhonon 1.3, with our own scripts for the force constants", "known_error": "In our tests near 300 K, some in PBEsol, crystals that were too anharmonic for this method or had imaginary modes came out at 0.3 to 4 times the measured value."}, "notes": ["An element's sites are numbered in the order in which the structure lists them.", "Wavevectors q are in the reciprocal axes of the conventional cell.", "Our tests of these vibrations against measurement had no crystal with a partly filled 4f shell in the core.", "The remaining notes are on the crystal's structure and ground state.", "Pr is calculated as trivalent, with its 4f electrons held in the core, so their moment and levels are left out. Its PAW file is pslibrary's, regenerated with an added f projector that was set by agreement with VASP.", "Pr's filled 4f level can really lie above the anions' bands, and narrow the gap greatly.", "The gap in r²SCAN is usually too narrow, unless a real 4f level lies inside it."], "caution": "Some of these results are doubtful; see the notes after them.", "values": {"conductivity_W_per_m_K": null}, "structure": {"cell": {"a": 8.602, "b": 8.902, "c": 8.972, "alpha": 98.48, "beta": 96.2, "gamma": 115.22}, "sites": [["Cs", "2i", 0.2393, 0.1888, 0.0296], ["Cs", "2i", 0.2416, 0.029, 0.5356], ["Pr", "2i", 0.2443, 0.7146, 0.039], ["Pr", "2i", 0.2609, 0.5209, 0.548], ["C", "2i", 0.004, 0.7279, 0.7115], ["C", "2i", 0.0247, 0.2887, 0.7897], ["C", "2i", 0.4178, 0.6011, 0.2663], ["C", "2i", 0.4555, 0.8591, 0.7557], ["O", "2i", 0.0457, 0.6307, 0.6181], ["O", "2i", 0.0631, 0.421, 0.898], ["O", "2i", 0.0946, 0.8037, 0.8465], ["O", "2i", 0.105, 0.8505, 0.2025], ["O", "2i", 0.1132, 0.2968, 0.6843], ["O", "2i", 0.1321, 0.2553, 0.3379], ["O", "2i", 0.2775, 0.6153, 0.2892], ["O", "2i", 0.3965, 0.7258, 0.8174], ["O", "2i", 0.4438, 0.8313, 0.6098], ["O", "2i", 0.4702, 0.626, 0.1406], ["O", "2i", 0.4783, 0.9917, 0.1617], ["O", "2i", 0.4968, 0.5624, 0.3736]], "relaxed_in": "r²SCAN", "starting_structure": "a measured one from the Crystallography Open Database"}, "ground_state": {"method": "r²SCAN", "program": "our DFT code", "energy_above_hull_meV_per_atom": 0, "magnetic_order_without_4f_moments": "none"}, "notes_on_the_results": {"notes": ["The conductivity isn't settled, since the calculation gives its phonons a mean width of 22.4% of their frequencies, counting none as over 100%, which is too wide for the method, whose limit is 8%. That width may be the method's error, since the crystal has stiff bonds, with phonons up to 1586 cm⁻¹, and where such bonds swing, as in a molecular ion, this method can overstate four-phonon scattering. Without four-phonon scattering, whose calculated rates are unsure once they are so high, the mean width would be 4.7%. The fitted force constants give no imaginary phonon.", "The solution itself came to 0.58 W/(m K), as a mean over directions. That and the figures below may be far off, and count as no values. In our tests, crystals that were too anharmonic mostly came out at 0.4 to 0.9 times their measured conductivities, but CuI at 4 times. The force constants were fitted to the forces in 142 randomly displaced supercells, with Born charges found by perturbation theory in our DFT code with r²SCAN.", "By direction, the solution came to 0.56 W/(m K) along a, 0.50 along b and 0.67 along c, and its principal values are 0.50, 0.56 and 0.69. The lowest lies 11° from b.", "The heat capacity is 2.30 MJ/(m³ K). In displacements as large as classical thermal motion's, the cubic forces are 19% of the harmonic ones. The strongest bonds set that figure, which says little of a loosely held atom. Over all the modes, most of which carry little heat, the phonons' widths are on average 22.4% of their frequencies, and would be 4.7% without four-phonon scattering. Four-phonon collisions make 57% of the scattering of those that carry the heat.", "Half of the heat is carried by phonons below 33 cm⁻¹, and nine tenths below 227, in a spectrum that reaches 1586 and whose widest gap runs from 327 to 667. Half is carried by free paths of over 3.4 nm, in modes that hold 0.30% of the heat capacity. Half is carried by phonons that are faster than 2.1 km/s, and half by those that live longer than 1.5 ps. These medians follow whichever modes still carry the heat, so more scattering can raise them.", "By frequency, in steps of 50 cm⁻¹ from zero, the shares of the heat are 75, 11, 2, 1, 2, 3 and 2%, with 4% above 350. By branch, counted from the lowest at each wavevector, the first 6 carry 25, 32, 16, 2, 1 and 1%, and the other 114 together 24%.", "These are the 8 modes with the largest shares of the heat on this mesh of 125 wavevectors, each with its number of equivalent wavevectors, its frequency, speed and lifetime, and their joint share: branch 1 at q = (0, 0, 1/5), ×2, 17 cm⁻¹, 2.3 km/s, 7.7 ps, 5.7%; branch 3 at q = (1/5, −1/5, 0), ×2, 35 cm⁻¹, 3.6 km/s, 2.5 ps, 5.0%; branch 2 at q = (1/5, −1/5, 0), ×2, 20 cm⁻¹, 2.3 km/s, 5.8 ps, 4.8%; branch 1 at q = (1/5, −1/5, 0), ×2, 20 cm⁻¹, 2.2 km/s, 5.9 ps, 4.5%; branch 2 at q = (1/5, 0, 0), ×2, 22 cm⁻¹, 2.3 km/s, 5.6 ps, 4.4%; branch 2 at q = (0, 0, 1/5), ×2, 19 cm⁻¹, 2.5 km/s, 4.9 ps, 4.1%; branch 2 at q = (0, 1/5, −1/5), ×2, 24 cm⁻¹, 2.3 km/s, 3.8 ps, 2.9%; branch 3 at q = (0, 1/5, 0), ×2, 33 cm⁻¹, 3.7 km/s, 1.3 ps, 2.7%. The modes nearest Γ also stand for the longer waves that the mesh misses, so their shares, and those of the lowest frequencies, depend on the mesh. The four-phonon rates are sampled at random, so the lifetime and share of a mode that is scattered mostly that way can be far off.", "It would be 47% higher without four-phonon scattering, the same with one isotope of each element, and the same by relaxation times. Tunnelling between modes gives 77% of it, or 0.45 W/(m K), which is left out of the shares of the heat above. Our own correction for the longest sound waves, which phono3py's mesh samples poorly, gives 5% of the conductivity. In grains of 100 nm, whose walls scatter every phonon, it is 0.57 W/(m K), or 98% as much. That includes 0.45 W/(m K) of tunnelling, which was calculated again with the walls' scattering added to the modes' widths. Of the heat in those grains, tunnelling aside, half is carried below 34 cm⁻¹ and nine tenths below 240, and the lowest three branches carry 71%. With tunnelling, the conductivity within such a grain is 0.55 W/(m K) along a, 0.50 along b and 0.66 along c. Tunnelling isn't calculated again for the mean values without four-phonon scattering and with one isotope of each element, but is held at 0.45 W/(m K).", "By the fitted force constants, the lowest optical mode at Γ is 48 cm⁻¹, with 85% of its kinetic energy on Cs (56% on Cs1 and 29% on Cs2); and the lowest mode of the waves that double the cell, at q = (0, 1/2, 0), is 30 cm⁻¹, with 45% of its kinetic energy on Pr (24% on Pr2 and 20% on Pr1), 27% on Cs (24% on Cs1) and 24% on O. Under 40 cm⁻¹ the fit can be off by tens of cm⁻¹, and can hide a weak instability. A mode can be low because its atoms are heavy, so these shares needn't show which atom is held most loosely.", "At 600 K its phonons are strongly damped. Heat then also shifts their frequencies, which is left out, and can change the value by a third or more. The widths and the four-phonon share may be too high, and the conductivity too low, since the crystal has stiff bonds, with phonons up to 1586 cm⁻¹, and where such bonds swing, as in a molecular ion, this method can overstate four-phonon scattering. The 4f levels of Pr, which scatter phonons and hold heat in a real crystal, are left out.", "A separate calculation of its harmonic spectrum, by frozen waves, found no imaginary mode at its own wavevectors."]}, "run_times": {"this_property": ["Drawing of randomly displaced supercells: 9 s on 4 vCPUs (Intel Xeon).", "Our DFT code, r²SCAN single point, 144 runs: from 8 s (120 atoms, 2 k-points) to 1.8 min (200 atoms, 4 k-points) on 16 vCPUs, summing to 78 min.", "Our DFT code, r²SCAN single point, 2 runs (120 atoms, 1 k-point): 42 to 43 s each on 4 vCPUs (Intel Xeon).", "Our DFT code, r²SCAN DFPT permittivity and Born charges with their ground state (40 atoms, 18 k-points): 6.9 min on 16 vCPUs (Intel Xeon).", "phono3py and FourPhonon, phonon Boltzmann transport with three-phonon scattering and randomly sampled four-phonon processes, after a fit of force constants to given forces (40 atoms, 125 three-phonon q-points): 65 min on 16 vCPUs (Intel Xeon).", "Together these used 40 vCPU-hours."]}}